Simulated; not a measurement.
{"formula": "Mg2RhAg", "space_group": "P4/mmm", "property": "Bader charges", "method": {"name": "r²SCAN, with Bader's analysis of the density", "program": "our DFT code", "known_error": "In our tests on over 100 crystals, our DFT code's and VASP's mean charges of an element differed by 0.01 e in the median, and by about 0.3 e at most, in perchlorates, where our DFT code's match a calculation with all the electrons."}, "notes": ["A Bader charge is not an oxidation state: in a salt it's usually smaller, and in an alloy it also counts how the atoms share the space.", "Our own script averages the atoms' charges, and gives any maximum of the density on a bond between two like atoms of a non-metal or metalloid to those atoms.", "Electrons between the atoms, as in an electride, count as an atom's unless the density has a maximum there."], "structure": {"cell": {"a": 3.183, "c": 6.427}, "sites": [["Mg", "2g", 0, 0, 0.2252], ["Rh", "1c", 0.5, 0.5, 0], ["Ag", "1d", 0.5, 0.5, 0.5]], "relaxed_in": "r²SCAN", "starting_structure": "a calculated one from the Open Quantum Materials Database"}, "values": {"mean_charges_e": {"Mg": 1.57, "Rh": -1.98, "Ag": -1.16}, "mean_basin_volumes_Å3": {"Mg": 5.6, "Rh": 27.4, "Ag": 26.5}}, "ground_state": {"method": "r²SCAN", "program": "our DFT code", "energy_above_hull_meV_per_atom": 0, "magnetic_order": "none"}, "notes_on_the_results": {"notes": ["The remaining notes are on the crystal's structure and ground state.", "An estimate puts this formula's other structure higher. It rests on a stored DFT result in VASP's r²SCAN, shifted by a fit to the scale of our DFT code's r²SCAN. Only the shift depends on a structure that a learned potential relaxed."]}, "run_times": {"this_property": ["Our DFT code, r²SCAN single point with Bader charges (4 atoms, 3,150 k-points): 17 s on 4 vCPUs (AMD EPYC)."]}}